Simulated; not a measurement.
{"formula": "LiBC2O4F2", "space_group": "Cmcm", "property": "effective masses", "method": {"name": "r²SCAN without spin–orbit coupling or phonons, as the bare bands' conductivity masses, averaged over each edge's carriers at 300 K", "program": "The DFT code and BoltzTraP2 26.3.1"}, "notes": ["A carrier's mass is the harmonic mean over directions.", "The distance to the next band is the least at one k-point, among the states within 0.1 eV of the edge.", "Values are capped at 50 mₑ. A heavier mass is only rough, and the interpolation's noise can make it far too light.", "Coordinates of k are in the reciprocal axes of the conventional cell.", "The remaining notes are on the crystal's structure and ground state.", "The gap in r²SCAN is typically 20 to 30% too narrow, by our tests."], "caution": "Some of these results are doubtful; see the notes after them.", "structure": {"cell": {"a": 6.287, "b": 11.427, "c": 6.286}, "sites": [["Li", "4c", 0, 0.0303, 0.25], ["B", "4c", 0, 0.5988, 0.25], ["C", "8f", 0, 0.2117, 0.6286], ["O", "8f", 0, 0.1224, 0.5241], ["O", "8f", 0, 0.3191, 0.5613], ["F", "8g", 0.1803, 0.5309, 0.25]], "relaxed_in": "r²SCAN", "starting_structure": "a calculated one from the Materials Project"}, "values": {"electron_mass_mₑ": 10, "electron_masses_by_direction_mₑ": {"along c": 5.1, "along b": 13, "along a": 34}, "electron_density_of_states_mass_mₑ": 11, "effective_density_of_conduction_states_at_300_K_per_cm3": 8.8e+20, "conduction_bottom_at": "near k = (0.51, 0, 0)", "distance_to_the_next_conduction_band_eV": 0.05, "hole_mass_mₑ": 5.2, "hole_masses_by_direction_mₑ": {"along c": 1.9, "along b": 26, "along a": "over 50"}, "hole_density_of_states_mass_mₑ": 15, "effective_density_of_valence_states_at_300_K_per_cm3": 1.5e+21, "valence_top_at": "near k = (0, 0, 0.42)", "distance_to_the_next_valence_band_eV": 0.0}, "ground_state": {"method": "r²SCAN", "program": "dft", "energy_above_hull_meV_per_atom": 82, "magnetic_order": "none"}, "notes_on_the_results": {"notes": ["Holes, whose edge lies at a point near k = (0, 0, 0.42): 1.93 mₑ along c, 26.1 along b and 66 along a, with a harmonic mean of 5.24. Their density-of-states mass, with all bands and valleys, is 15.2 mₑ. At the edge's own wavevector, the next band lies 0.04 eV lower. Among the states within 0.1 eV of the edge, that vertical distance falls to zero."], "on_the_method": {"known_error": "We have no test on bands as narrow as its electrons' and holes', whose masses depend strongly on the functional, and whose real carriers often hop as small polarons."}}, "run_times": {"this_property": ["r²SCAN single point with band energies, 5 runs (20 atoms, 36 k-points): from 6 s (bands at 52 k-points) to 18 s (bands at 320 k-points) on 16 vCPUs (AMD EPYC), summing to 74 s.", "r²SCAN single point with band energies (20 atoms, 36 k-points, bands at 1 k-point): 11 s on 4 vCPUs (AMD EPYC).", "BoltzTraP2, band interpolation and Boltzmann transport (20 atoms, 4 bands, 544 irreducible k-points): 6 s on 4 vCPUs (AMD EPYC).", "Together these used 21 vCPU-minutes."]}}